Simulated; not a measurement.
{"formula": "Tl2LaPrS4", "space_group": "P2/m", "property": "relaxed structure and formation energy", "method": {"name": "r²SCAN+rVV10", "program": "our DFT code"}, "notes": ["A learned potential took the relaxation's first steps, and DFT finished it. No distortion of lower symmetry was looked for, except any that an order of spins or orbitals brings, so the crystal may be unstable against one.", "The values with spin–orbit coupling rest on a further run, with no atom moved. All the others leave it out. In our tests on six compounds, our DFT code and VASP differed by 0.01 eV per atom on average in the coupling's effect on the formation energy.", "The hull is built from a list of measured and predicted phases of these elements, in the same method. Most of those were relaxed by a learned potential and then loosely by DFT, which in a few left the potential's cell as it was.", "A label such as Tl1 counts that element's sites, in the structure's order.", "Our list of phases has no other structure of this formula, so none was compared.", "Pr is calculated as trivalent, with its 4f electrons held in the core, so their moment and levels are left out. Its PAW file is pslibrary's, regenerated with an added f projector that was set by agreement with VASP.", "Holding 4f in the core leaves false steps in formation energy from one lanthanide to the next. The energy above the hull mostly cancels these steps. A frozen 4f shell overstates the lanthanides' contraction. In our r²SCAN tests against measured cells, insulators' volumes were typically 2% too large with Pr or Nd and 1 to 2% too small with Dy to Tm, against 0.5% too large with Y, La or Lu.", "The gap in r²SCAN+rVV10 is typically 20 to 30% too narrow, by our tests.", "Its values with spin–orbit coupling are our DFT code's without it, plus the changes that VASP finds in r²SCAN, since our DFT code can't add it with our PAW files that hold 4f electrons in the core."], "values": {"formation_energy_eV_per_atom": -1.701, "energy_above_hull_meV_per_atom": 4, "band_gap_eV": 1.94, "gap_is_direct": false, "least_direct_gap_eV": 2.07, "density_g_per_cm3": 5.95, "volume_Å3_per_atom": 28.47, "magnetic_order_without_4f_moments": "none", "formation_energy_with_spin_orbit_eV_per_atom": -1.666, "band_gap_with_spin_orbit_eV": 1.93, "least_direct_gap_with_spin_orbit_eV": 2.09, "dimensions_of_bonding": 3, "is_polar": false, "nearest_neighbours_Å": {"Pr–S": 2.87, "La–S": 2.89, "Tl–S": 3.24}, "neighbours": {"Tl1": "6 S (4 at 3.25 and 2 at 3.26 Å) [TlS₆ octahedron, angles 81 to 99°]", "Tl2": "6 S at 3.24 Å [TlS₆ octahedron, angles 81 to 99°]", "La": "6 S at 2.89 Å [LaS₆ octahedron, angles 86 to 94°]", "Pr": "6 S (2 at 2.87 and 4 at 2.88 Å) [PrS₆ octahedron, angles 86 to 94°]", "S1": "1 Pr at 2.87 Å, 2 La at 2.89 Å and 3 Tl (2 at 3.24 and 1 at 3.26 Å)", "S2": "2 Pr at 2.88 Å, 1 La at 2.89 Å and 3 Tl (1 at 3.24 and 2 at 3.25 Å)"}, "lowest_mixture_of_other_formulas": [{"formula": "TlPrS2", "space_group": "R-3m", "share_of_atoms": 0.5, "formation_energy_eV_per_atom": -1.665, "structure_is_by_analogy": true}, {"formula": "TlLa5S8", "space_group": "I-4", "share_of_atoms": 0.35, "formation_energy_eV_per_atom": -2.313, "structure_is_from": "the Materials Project"}, {"formula": "Tl2S", "space_group": "P3", "share_of_atoms": 0.15, "formation_energy_eV_per_atom": -0.418, "structure_is_from": "the Materials Project"}], "energy_above_that_mixture_meV_per_atom": 4}, "structure": {"cell": {"a": 7.306, "b": 4.218, "c": 7.782, "beta": 108.23}, "sites": [["Tl", "1a", 0, 0, 0], ["Tl", "1e", 0.5, 0.5, 0], ["La", "1f", 0, 0.5, 0.5], ["Pr", "1g", 0.5, 0, 0.5], ["S", "2m", 0.2382, 0, 0.7088], ["S", "2n", 0.2656, 0.5, 0.2911]], "relaxed_in": "r²SCAN+rVV10", "before_relaxation": {"source": "a calculated one from the Alexandria database", "space_group": "P2/m", "cell": {"a": 7.363, "b": 4.251, "c": 7.857, "beta": 108.18}, "sites": [["Tl", "1a", 0, 0, 0], ["Tl", "1e", 0.5, 0.5, 0], ["La", "1f", 0, 0.5, 0.5], ["Pr", "1g", 0.5, 0, 0.5], ["S", "2m", 0.2367, 0, 0.705], ["S", "2n", 0.2667, 0.5, 0.2947]]}}, "notes_on_the_results": {"notes": ["Through its 6 S, Tl1 shares edges with 6 Tl, 4 La and 2 Pr, and corners with 6 Pr. Through its 6 S, Tl2 shares edges with 6 Tl, 2 La and 4 Pr, and corners with 6 La. Through its 6 S, La shares edges with 6 Tl, 2 La and 4 Pr, and corners with 6 Tl. Through its 6 S, Pr shares edges with 6 Tl, 4 La and 2 Pr, and corners with 6 Tl.", "The formation energy is relative to hcp Tl, double hcp La, double hcp Pr and orthorhombic S₈.", "No moments survive from a start with parallel spins.", "The band gap is indirect, from the zone-boundary point k = (0, 0, 0.5) to the zone-boundary point k = (0.5, 0.5, −0.5). The least direct gap lies at the zone-boundary point k = (0, 0, 0.5). Here k is in the reciprocal axes of the conventional cell.", "In VASP's r²SCAN, the gap with spin–orbit coupling is 1.99 eV, against 2.00 eV without it."], "on_the_method": {"known_error": "On compounds with a large volume per atom in our tests, it missed measured formation enthalpies by 0.06 eV per atom and volumes by 1.7% on average. Its competing phases and elements may have used any of our builds. Put on one zero, their energies agreed within 0.13 meV per atom in nine of ten, but about one magnetic run in fifty ended in another state."}}, "run_times": {"relaxation_and_ground_state": ["The learned potential PET-OMat, first guess at the structure, which DFT may not use (8 atoms): 6 s on 4 vCPUs (AMD EPYC).", "Our DFT code, r²SCAN+rVV10 single point (8 atoms, 48 k-points, spin-polarised): 15 s on 4 vCPUs (AMD EPYC).", "Our DFT code, r²SCAN+rVV10 relaxation (8 atoms, 48 k-points, 6 steps): 19 s on 4 vCPUs (Intel Xeon).", "Our DFT code, r²SCAN+rVV10 relaxation (8 atoms, 168 k-points, 2 steps): 9 s on 16 vCPUs (Intel Xeon).", "Our DFT code, r²SCAN+rVV10 single point with band energies (8 atoms, 48 k-points, bands at 109 k-points): 12 s on 16 vCPUs (Intel Xeon).", "Our DFT code, r²SCAN+rVV10 single point with band energies (8 atoms, 48 k-points, bands at 48 k-points): 13 s on 4 vCPUs (Intel Xeon)."]}}